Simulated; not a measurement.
{"material": "amorphous SiO₂/largely crystalline HfO₂ with an oxide layer of 75% In and 25% V", "family": "dipole layers between amorphous silica and largely crystalline hafnia", "design": {"dopant": "In", "codopant": "V", "share": 25}, "added_cations_1e14_per_cm2": {"In": 5.44, "V": 1.81}, "method": "Learned potentials made this structure. NEP89 quenched the two films, and PET-MAD relaxed them, and then, with every mass set to 25 u, melted the middle of the stack at 5000 K, held it at 3200 K for 4.5 ps, cooled it to 1400 K in 9 ps and then to 100 K, and relaxed it. r²SCAN at 500 eV (PAW, Γ point, dipole correction) then relaxed it for up to 12 steps, towards 0.12 eV/Å. Atoms tagged 0 stayed where the potentials put them, and those tagged 2 moved as one body. The undoped stacks' and crystalline oxides' values were calculated beforehand in the DFT code, with the same PAW files. A threshold shift is the vacuum step of a blank, which is the same stack with a layer of HfO₂, less this stack's.", "check_against_measurements": "This method missed its check: for six elements, differences between mean shifts were 0.32 V off, where 0.25 was allowed and predicting no change gives 0.44. That supports a large change's direction, and not its size. The other quantities are unchecked. No measured shift was compared for In. No measured shift was compared for V.", "limits": "There is no silicon channel, gate metal or fixed charge, and the layer was put at the interface by hand. The potentials have no explicit long-range electrostatics. PET-MAD's energies favour large dipoles more than r²SCAN's do, so it probably exaggerates differences between layers. The slab's free faces can set its gap. The melt's height is fixed by an assumed volume for each oxide, which the added thickness mostly repeats.", "note": "This is one small glass. Its step scatters from glass to glass by 0.6 to 1.2 V, depending on the layer, so only the mean of many is a prediction. A state's shares are as the DFT code divides it among the atoms, and another division would give other shares.", "zero_of_the_shifts": "The blank only adds HfO₂ to HfO₂, which should shift nothing, yet its vacuum step lies 0.26 ± 0.05 V from that of the stack with no layer, for an unknown cause. So the zero of these shifts is unsure by about that much, and those from the blank were mostly more negative than the measured ones. This layer's mean shift is negative from the blank and positive from the stack with no layer, so the calculation doesn't show which way it moves a threshold.", "threshold_shift_of_all_cells_V": {"mean": -0.093, "standard_error": 0.066, "cells": 123, "mean_from_the_stack_with_no_layer": 0.174}, "r2SCAN": {"vacuum_step_hafnia_less_silica_eV": -0.916, "slab_gap_eV": 1.852, "highest_filled_state_shares": {"O": 0.96, "Si": 0.0, "Hf": 0.04, "In": 0.0, "V": 0.0}, "lowest_empty_state_shares": {"O": 0.24, "Si": 0.0, "Hf": 0.02, "In": 0.02, "V": 0.72}, "threshold_shift_V": -0.138, "largest_force_left_eV_per_angstrom": 0.111, "dopants": {"In": {"effective_coordination_number": 4.33, "oxygen_bond_angstrom": 2.094, "share_of_its_oxygens_on_Si": 0.38, "share_of_its_oxygens_on_Hf": 0.57}, "V": {"effective_coordination_number": 4.12, "oxygen_bond_angstrom": 1.733, "share_of_its_oxygens_on_Si": 0.0, "share_of_its_oxygens_on_Hf": 0.78}}, "Si_O_Si_bridges": 43, "oxygens_on_one_Si": 10, "O_O_bonds": 0}, "structure_from_the_learned_potentials": {"cell_angstrom": [10.5, 10.5, 29.0], "elements": "O Si O O O Si Si Si Si O O Si O O Si O O Si O O O Si O O O O O Si Si Si O O O O O Si O Si O Si O O O Si Si O O O Si Si O O Si O Si O O O O O O Si O O Si O O O O O O Si Hf O O Hf O Hf O Hf O O Hf O Hf O O O O O Hf Hf Hf O O Hf O O O Hf O Hf O Hf O O O O Hf Hf Hf Hf O Hf O O O Hf O O O O O Hf O Hf O O O O Hf O O O O Hf O O O O O Hf O O O In O V O O O O O O V O In O O O In O In In O In", "tags": "0001011010000111101011011110001101000101110000011001111010000110010101112222112111222211111122212211222211112211122221122121221111122111212222111111111111111111111111", "positions_angstrom": [[9.705, 2.914, 5.145], [5.353, 4.503, 6.556], [2.316, 9.972, 5.67], [5.988, 3.647, 10.383], [0.91, 6.389, 7.485], [9.819, 5.874, 11.482], [8.176, 8.286, 12.105], [0.956, 6.766, 5.886], [2.507, 8.378, 10.835], [6.154, 0.969, 7.751], [7.594, 1.298, 5.583], [10.492, 2.656, 8.295], [0.578, 3.699, 7.2], [7.816, 8.289, 10.499], [4.503, 2.973, 10.527], [1.719, 7.358, 9.835], [2.406, 9.836, 9.966], [9.18, 1.547, 5.922], [3.97, 7.778, 11.219], [6.654, 5.392, 6.176], [2.235, 8.291, 15.507], [5.218, 0.517, 11.757], [1.204, 1.643, 8.673], [4.692, 2.035, 11.8], [0.188, 6.666, 16.176], [5.318, 10.442, 10.196], [0.261, 4.009, 17.691], [7.882, 5.614, 7.182], [3.874, 9.891, 6.206], [2.011, 6.292, 8.671], [9.195, 4.356, 11.89], [6.512, 6.21, 9.862], [5.508, 2.968, 6.039], [3.439, 4.11, 11.083], [10.183, 0.298, 5.572], [0.75, 9.684, 6.135], [4.953, 0.424, 5.504], [7.901, 7.012, 9.507], [9.308, 1.839, 7.52], [0.882, 8.08, 16.424], [10.452, 10.436, 10.265], [6.586, 0.391, 12.601], [0.666, 5.363, 5.063], [6.073, 1.426, 6.186], [3.725, 6.947, 6.368], [9.153, 5.271, 6.337], [5.13, 4.514, 8.177], [1.871, 4.811, 9.304], [1.856, 4.42, 10.883], [10.303, 4.247, 5.878], [4.221, 5.457, 5.911], [9.736, 3.271, 9.575], [1.152, 0.024, 9.142], [0.93, 5.59, 11.615], [6.32, 4.721, 9.258], [3.804, 10.355, 7.77], [1.04, 3.081, 11.325], [2.442, 7.147, 5.432], [4.506, 8.368, 6.131], [0.769, 9.697, 7.768], [0.193, 8.203, 5.669], [10.024, 0.225, 11.798], [9.017, 9.62, 12.382], [7.91, 7.113, 7.832], [4.909, 0.551, 8.72], [1.621, 8.536, 12.173], [7.689, 4.542, 8.403], [4.211, 2.016, 9.237], [3.37, 6.848, 7.965], [9.276, 1.714, 11.751], [9.283, 6.238, 9.985], [9.917, 3.053, 11.154], [0.943, 6.544, 23.498], [0.935, 2.542, 21.93], [0.943, 5.068, 22.114], [4.441, 1.29, 23.511], [8.059, 3.839, 17.774], [5.902, 9.786, 14.166], [2.693, 5.394, 23.931], [4.564, 2.563, 19.728], [1.587, 8.29, 17.918], [2.826, 6.531, 19.784], [6.191, 3.954, 22.404], [6.193, 0.142, 23.937], [0.94, 1.287, 23.51], [7.939, 10.321, 22.116], [7.812, 9.055, 18.132], [3.857, 2.672, 15.299], [2.898, 3.549, 20.13], [8.279, 6.047, 18.879], [4.593, 4.435, 16.038], [6.062, 10.143, 17.562], [7.942, 6.543, 23.501], [4.438, 7.791, 21.923], [0.941, 10.322, 22.109], [7.663, 2.285, 16.305], [2.69, 2.584, 23.885], [7.936, 2.544, 21.925], [0.712, 0.095, 18.67], [2.697, 10.196, 18.432], [6.194, 7.833, 23.878], [7.941, 1.292, 23.509], [4.442, 10.318, 22.122], [2.691, 3.952, 22.409], [0.299, 5.988, 19.236], [7.54, 1.022, 17.964], [9.539, 1.379, 16.358], [6.352, 5.402, 12.57], [6.191, 9.205, 22.406], [9.69, 9.208, 22.395], [4.323, 7.588, 16.074], [6.451, 4.945, 18.585], [9.56, 3.853, 20.136], [4.442, 6.538, 23.506], [2.685, 7.836, 23.876], [9.684, 2.588, 23.887], [7.937, 7.793, 21.916], [1.014, 7.725, 19.818], [2.7, 9.136, 20.206], [9.692, 5.399, 23.928], [4.441, 5.067, 22.115], [6.865, 8.266, 13.085], [9.692, 7.839, 23.866], [4.45, 7.7, 19.863], [4.438, 2.54, 21.926], [2.69, 9.204, 22.401], [4.375, 8.399, 14.199], [6.036, 6.512, 19.798], [4.302, 8.616, 18.047], [6.132, 9.01, 20.252], [7.774, 7.862, 19.77], [9.693, 0.144, 23.926], [6.192, 5.392, 23.929], [9.678, 8.609, 20.132], [6.466, 0.674, 15.687], [9.484, 10.407, 17.734], [2.687, 0.142, 23.93], [2.752, 5.076, 16.866], [7.941, 5.071, 22.113], [0.944, 7.793, 21.912], [6.188, 2.585, 23.88], [9.69, 3.956, 22.41], [5.361, 6.037, 17.19], [4.554, 0.67, 18.984], [6.009, 8.701, 16.05], [4.992, 6.869, 12.772], [0.622, 0.47, 12.969], [9.486, 4.637, 18.725], [1.842, 0.658, 15.127], [6.093, 3.776, 20.225], [10.235, 9.22, 16.34], [5.015, 3.506, 17.946], [3.998, 10.494, 16.48], [4.337, 5.955, 14.759], [3.072, 1.393, 16.073], [1.016, 3.54, 14.375], [0.016, 1.796, 14.498], [6.439, 3.783, 15.488], [8.547, 2.705, 14.441], [4.228, 10.353, 12.898], [0.945, 4.858, 15.801], [2.479, 1.733, 17.61], [2.066, 4.814, 18.797], [2.349, 9.595, 13.71], [9.14, 6.977, 12.449], [7.362, 4.069, 13.545]]}, "structure_after_r2SCAN": {"cell_angstrom": [10.5, 10.5, 29.0], "elements": "O Si O O O Si Si Si Si O O Si O O Si O O Si O O O Si O O O O O Si Si Si O O O O O Si O Si O Si O O O Si Si O O O Si Si O O Si O Si O O O O O O Si O O Si O O O O O O Si Hf O O Hf O Hf O Hf O O Hf O Hf O O O O O Hf Hf Hf O O Hf O O O Hf O Hf O Hf O O O O Hf Hf Hf Hf O Hf O O O Hf O O O O O Hf O Hf O O O O Hf O O O O Hf O O O O O Hf O O O In O V O O O O O O V O In O O O In O In In O In", "tags": "0001011010000111101011011110001101000101110000011001111010000110010101112222112111222211111122212211222211112211122221122121221111122111212222111111111111111111111111", "positions_angstrom": [[9.705, 2.914, 5.145], [5.353, 4.503, 6.556], [2.316, 9.972, 5.67], [6.017, 3.623, 10.369], [0.91, 6.389, 7.485], [9.879, 5.848, 11.45], [8.268, 8.262, 12.068], [0.956, 6.766, 5.886], [2.508, 8.353, 10.774], [6.154, 0.969, 7.751], [7.594, 1.298, 5.583], [10.492, 2.656, 8.295], [0.578, 3.699, 7.2], [7.915, 8.284, 10.461], [4.534, 2.954, 10.527], [1.659, 7.374, 9.789], [2.415, 9.838, 9.948], [9.18, 1.547, 5.922], [3.967, 7.714, 11.101], [6.654, 5.392, 6.176], [2.291, 8.118, 15.286], [5.234, 0.491, 11.738], [1.204, 1.643, 8.673], [4.719, 2.013, 11.798], [0.204, 6.528, 15.976], [5.324, 10.425, 10.178], [0.35, 3.78, 17.374], [7.882, 5.614, 7.182], [3.874, 9.891, 6.206], [2.011, 6.292, 8.671], [9.274, 4.332, 11.884], [6.523, 6.217, 9.856], [5.508, 2.968, 6.039], [3.496, 4.113, 11.083], [10.183, 0.298, 5.572], [0.75, 9.684, 6.135], [4.953, 0.424, 5.504], [7.937, 6.991, 9.497], [9.308, 1.839, 7.52], [0.938, 7.927, 16.197], [10.434, 10.383, 10.2], [6.606, 0.346, 12.559], [0.666, 5.363, 5.063], [6.073, 1.426, 6.186], [3.725, 6.947, 6.368], [9.153, 5.271, 6.337], [5.13, 4.514, 8.177], [1.932, 4.805, 9.287], [1.911, 4.396, 10.858], [10.303, 4.247, 5.878], [4.221, 5.457, 5.911], [9.751, 3.289, 9.567], [1.16, 0.02, 9.125], [0.989, 5.562, 11.584], [6.321, 4.721, 9.257], [3.804, 10.355, 7.77], [1.106, 3.042, 11.251], [2.442, 7.147, 5.432], [4.506, 8.368, 6.131], [0.769, 9.697, 7.768], [0.193, 8.203, 5.669], [10.07, 0.196, 11.738], [9.076, 9.611, 12.378], [7.91, 7.113, 7.832], [4.909, 0.551, 8.72], [1.626, 8.47, 12.11], [7.689, 4.542, 8.403], [4.215, 2.01, 9.237], [3.37, 6.848, 7.965], [9.333, 1.688, 11.696], [9.299, 6.178, 9.964], [9.983, 3.034, 11.133], [1.096, 6.281, 23.209], [1.088, 2.278, 21.641], [1.096, 4.804, 21.825], [4.594, 1.027, 23.222], [8.154, 3.618, 17.535], [5.938, 9.658, 14.079], [2.845, 5.13, 23.641], [4.689, 2.335, 19.446], [1.671, 8.109, 17.679], [2.958, 6.268, 19.486], [6.343, 3.69, 22.115], [6.346, -0.122, 23.648], [1.092, 1.024, 23.221], [8.092, 10.057, 21.827], [7.98, 8.821, 17.88], [3.877, 2.512, 15.048], [3.034, 3.319, 19.888], [8.411, 5.819, 18.583], [4.647, 4.255, 15.792], [6.214, 9.903, 17.45], [8.094, 6.28, 23.212], [4.59, 7.527, 21.634], [1.094, 10.059, 21.82], [7.728, 2.082, 16.148], [2.842, 2.32, 23.596], [8.089, 2.28, 21.636], [0.865, -0.062, 18.429], [2.82, 9.978, 18.208], [6.346, 7.57, 23.589], [8.093, 1.028, 23.22], [4.595, 10.055, 21.833], [2.844, 3.688, 22.12], [0.418, 5.74, 18.969], [7.66, 0.811, 17.835], [9.59, 1.197, 16.178], [6.533, 5.388, 12.474], [6.344, 8.942, 22.117], [9.843, 8.944, 22.106], [4.403, 7.401, 15.877], [6.564, 4.724, 18.327], [9.72, 3.597, 19.847], [4.594, 6.274, 23.216], [2.838, 7.573, 23.587], [9.836, 2.324, 23.598], [8.089, 7.53, 21.627], [1.156, 7.459, 19.553], [2.843, 8.876, 19.943], [9.845, 5.135, 23.639], [4.593, 4.804, 21.826], [6.936, 8.193, 12.99], [9.844, 7.575, 23.577], [4.585, 7.419, 19.589], [4.59, 2.276, 21.636], [2.842, 8.941, 22.112], [4.455, 8.245, 14.031], [6.195, 6.264, 19.568], [4.371, 8.394, 17.81], [6.273, 8.771, 19.922], [7.933, 7.61, 19.496], [9.845, -0.12, 23.637], [6.344, 5.128, 23.64], [9.832, 8.382, 19.848], [6.518, 0.498, 15.597], [9.602, 10.226, 17.558], [2.839, -0.122, 23.64], [2.826, 4.925, 16.626], [8.093, 4.807, 21.824], [1.096, 7.529, 21.623], [6.341, 2.321, 23.591], [9.842, 3.692, 22.12], [5.427, 5.841, 16.97], [4.718, 0.42, 18.744], [6.095, 8.504, 15.891], [5.056, 6.752, 12.588], [0.734, 0.44, 12.83], [9.615, 4.406, 18.45], [1.832, 0.545, 15.088], [6.225, 3.526, 19.937], [10.321, 9.087, 16.112], [5.112, 3.306, 17.683], [4.048, 10.295, 16.231], [4.396, 5.778, 14.524], [3.165, 1.242, 15.91], [1.048, 3.459, 14.108], [0.093, 1.713, 14.38], [6.49, 3.587, 15.3], [8.624, 2.585, 14.318], [4.244, 10.3, 12.854], [1.028, 4.771, 15.539], [2.706, 1.608, 17.49], [2.158, 4.528, 18.54], [2.39, 9.521, 13.623], [9.256, 6.979, 12.413], [7.436, 3.957, 13.42]]}, "run_times": ["melt and quench of 2 cells with the learned potential PET-MAD, 64 runs (166 atoms): 2,128 to 5,548 s each on 4 vCPUs (AMD EPYC, Intel Xeon).", "r²SCAN relaxation, 127 runs (166 atoms): 118 to 1,987 s each on 16 vCPUs (AMD EPYC, Intel Xeon).", "HSE06 single point, 4 runs (166 atoms): 522 to 996 s each on 16 vCPUs (AMD EPYC, Intel Xeon)."]}